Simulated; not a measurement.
{"formula": "CeEuAgSi3", "space_group": "Fmmm", "property": "electric field gradients and quadrupole couplings", "method": {"name": "r²SCAN", "program": "dft", "known_error": "In our tests on 74 crystals, none a known magnet or with a U, 83 quadrupole couplings lay typically 10% from the measured ones, but small ones can be far off, and in four salts with nearly degenerate d orbitals Fe's Mössbauer splittings were mostly 1.6 to 3 times too large."}, "notes": ["The gradients are for atoms at rest. Vzz is the tensor's principal value of largest size. A coupling is the size of eQVzz/h, for the isotope's tabulated quadrupole moment Q (Stone, IAEA, INDC(NDS)-0833, 2021). A site's number counts its element's sites in the structure's order.", "Spin–orbit coupling is left out, which can move the gradients at and beside Ce and Eu. In our tests it moved some heavy elements' by next to nothing, and Bi's in Bi₂Se₃ by over half.", "We haven't compared a gradient at Eu with measurement, so the known error doesn't cover it.", "The remaining notes are on the crystal's structure and ground state.", "r²SCAN leaves the 4f electron of trivalent Ce at the Fermi level, which can make an insulator a metal. A partly filled 4f shell has several states in r²SCAN, and a calculation can end in one that is up to 0.1 eV per atom above the lowest. r²SCAN puts Eu's filled 4f levels too high, which narrows the gap of a compound of divalent Eu or closes it, and its volume can be 5% too small.", "r²SCAN can give a metal moments that are too large, or that the real one lacks, and can choose the wrong order."], "caution": "Some of these results are doubtful; see the notes after them.", "values": {"sites": {"Ce": {"Vzz_1e21_V_per_m2": null}, "Eu": {"Vzz_1e21_V_per_m2": 0.91, "asymmetry": 0.13, "isotope": "151Eu", "quadrupole_coupling_size_MHz": 19.8, "highest_NQR_line_MHz": 5.93}, "Ag": {"Vzz_1e21_V_per_m2": 12.0, "asymmetry": 0.07}, "Si1": {"Vzz_1e21_V_per_m2": 2.22, "asymmetry": 0.4}, "Si2": {"Vzz_1e21_V_per_m2": 1.97, "asymmetry": 0.35}}}, "structure": {"cell": {"a": 8.348, "b": 8.686, "c": 14.52}, "sites": [["Ce", "8h", 0, 0.2425, 0], ["Eu", "8f", 0.25, 0.25, 0.25], ["Ag", "8i", 0, 0, 0.3324], ["Si", "8i", 0, 0, 0.1614], ["Si", "16n", 0.2452, 0, 0.0807]], "relaxed_in": "r²SCAN", "starting_structure": "a calculated one from the Open Quantum Materials Database"}, "ground_state": {"method": "r²SCAN", "program": "dft", "energy_above_hull_meV_per_atom": 0, "magnetic_order": "ferrimagnetic", "kind_of_order_is_decided_in_this_method": false}, "notes_on_the_results": {"notes": ["In 10²¹ V/m², Vzz comes out as +0.4 (asymmetry 0.21) at Ce. That isn't given as a value, since the f shell may be partly filled, and this calculation can't be relied on for which of its orbitals are filled.", "Among the atoms of Eu, Vzz lies along 2 different directions.", "At Ag, Si1 and Si2, a coarser mesh of k-points may change the gradient by up to a quarter, or by 0.04 × 10²¹ V/m² where it is small.", "The gradients are those of the magnetic state, whose order, uneven filling of the orbitals or slight distortion can give a site a gradient or an asymmetry that the structure's symmetry forbids. Where it makes a site's atoms differ, the largest is given. Vzz runs from −0.77 to +0.91 at Eu, from +11.6 to +12.0 at Ag and from +2.14 to +2.22 at Si1. An NQR line leaves out the hyperfine field of that order, which would split it.", "The remaining notes are on the crystal's structure and ground state.", "The magnetic order is undecided, since the lowest states are too close to rank with confidence."]}, "run_times": {"this_property": ["r²SCAN single point with electric field gradients, 2 runs (24 atoms, spin-polarised): 2.6 min (180 k-points) and 4.9 min (384 k-points) on 16 vCPUs (AMD EPYC)."]}}